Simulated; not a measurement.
{"formula": "Cs2CuHgBr6", "space_group": "I4/mmm", "property": "a calculation that gave no result", "of": {"calculation": "a fit to the energies of spin orders", "settings": {"transition": "Néel"}}, "method": {"name": "a fit to the energies of spin orders, for the crystal as relaxed in r²SCAN+U+rVV10 (U = 3 eV on Cu)", "program": "The DFT code for the ground state"}, "notes": ["The remaining notes are on the crystal's structure and ground state.", "In our tests on five chlorides and bromides, the gap in r²SCAN with a U was up to 1.5 eV too narrow.", "r²SCAN+U+rVV10 can choose the wrong magnetic order, or give one to a crystal that really has none."], "structure": {"cell": {"a": 7.696, "c": 10.983}, "sites": [["Cs", "4d", 0, 0.5, 0.25], ["Cu", "2a", 0, 0, 0], ["Hg", "2b", 0, 0, 0.5], ["Br", "4e", 0, 0, 0.272], ["Br", "8h", 0.2237, 0.2237, 0]], "relaxed_in": "r²SCAN+U+rVV10 (U = 3 eV on Cu)", "starting_structure": "a calculated one, made by putting other elements into a structure from the Materials Project or the Crystallography Open Database and relaxing it with the learned potential PET-OMat"}, "ground_state": {"method": "r²SCAN+U+rVV10", "program": "dft", "energy_above_hull_meV_per_atom": 0, "magnetic_order": "antiferromagnetic"}, "notes_on_the_results": {"notes": ["The script that sets up and analyses its runs stopped with an error, which tells nothing about the crystal or the program."]}, "run_times": {"this_calculation": ["r²SCAN+U+rVV10 single point, 10 runs (spin-polarised): from 10 s (20 atoms, 36 k-points) to 65 s (40 atoms, 16 k-points) on 16 vCPUs (Intel Xeon), summing to 4.8 min.", "UppASD, classical Heisenberg Monte Carlo temperature scan with the model's ground state, unfinished (2 spins and 4 couplings per cell, supercells of some thousands of spins): 64 s on 16 vCPUs (AMD EPYC).", "Together these used 94 vCPU-minutes."]}}